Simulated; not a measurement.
{"formula": "V3Te4Se2", "space_group": "C2/m", "property": "magnetic ordering temperature, exchange couplings and magnons", "method": {"name": "r²SCAN linear response, with a classical Monte Carlo", "program": "The DFT code and UppASD 6.0.2"}, "notes": ["The spins are turned slightly, with all the electrons free to relax, and the energy is mapped on E = −Σ J e·e over pairs of unit vectors, so a positive J favours parallel spins.", "The model leaves out anisotropy, which can hold a collinear order against a small gain.", "The Curie–Weiss temperature is much rougher than an ordering temperature, and can have the wrong sign where couplings compete.", "A coupling's neighbours are the number of such pairs that an atom of its first site has, on average.", "An element's sites are numbered as they come in the structure.", "The values leave out spin–orbit coupling.", "The remaining notes are on the crystal's structure and ground state.", "Without a U, r²SCAN+rVV10 can turn an insulating sulfide or selenide with moments into a metal, as r²SCAN did GaV₄S₈ in our tests, though most such metals had no gap in HSE06 either.", "r²SCAN+rVV10 can give a metal moments that are too large, or that the real one lacks, and can choose the wrong order.", "r²SCAN's large moments on V made several metals' volumes over 5% too large in our tests."], "caution": "Some of these results are doubtful; see the notes after them.", "structure": {"cell": {"a": 14.376, "b": 3.684, "c": 8.616, "beta": 105.41}, "sites": [["V", "2a", 0, 0, 0], ["V", "4i", 0.3606, 0, 0.7036], ["Te", "4i", 0.2913, 0, 0.3713], ["Te", "4i", 0.3598, 0, 0.0028], ["Se", "4i", 0.027, 0, 0.3031]], "relaxed_in": "r²SCAN+rVV10", "starting_structure": "a calculated one, made by putting other elements into a structure from the Materials Project or the Crystallography Open Database and relaxing it with the learned potential PET-OMat"}, "values": {"curie_temperature_K": null, "mean_field_temperature_K": 712, "curie_weiss_temperature_K": 702, "model_keeps_the_order": false, "magnon_bandwidth_meV": null, "mean_spins_with_what_they_induce_μB": {"V1": 1.72, "V2": 1.43}, "chief_couplings": [{"pair": "V1–V2", "distance_Å": 3.35, "neighbours": 4, "J_meV": 47.7}, {"pair": "V1–V2", "distance_Å": 6.19, "neighbours": 4, "J_meV": 2.2}, {"pair": "V1–V2", "distance_Å": 6.36, "neighbours": 2, "J_meV": 3.5}, {"pair": "V1–V1", "distance_Å": 3.68, "neighbours": 2, "J_meV": -6.2}, {"pair": "V2–V2", "distance_Å": 3.68, "neighbours": 2, "J_meV": 11.2}, {"pair": "V2–V2", "distance_Å": 4.46, "neighbours": 2, "J_meV": 13.0}, {"pair": "V2–V2", "distance_Å": 5.59, "neighbours": 1, "J_meV": -5.4}, {"pair": "V2–V2", "distance_Å": 6.7, "neighbours": 2, "J_meV": 10.5}]}, "ground_state": {"method": "r²SCAN+rVV10", "program": "dft", "energy_above_hull_meV_per_atom": 95, "magnetic_order": "ferromagnetic", "kind_of_order_is_decided_in_this_method": false}, "notes_on_the_results": {"notes": ["In this calculation it is a metal. The moment on Te2 (0.16 μB) counts as induced, and not as a spin. Induced moments are by Hirshfeld's partitioning.", "All of one atom's couplings add up to: V1 +194, V2 +177 meV. The model fades them out between 12 and 24 Å, and each sum is of the faded ones, though the chief couplings are given whole.", "Cooled in UppASD, the model ends in a spiral or canted state, 0.77 meV per spin below this order. That gain is 0.8% of the cooled state's energy. In that state the V1–V2 pairs at 6.36 Å that are parallel in this order have a mean cosine of +0.32, and the V1–V2 pairs at 7.35 Å that are parallel in this order have a mean cosine of +0.32.", "In a classical Monte Carlo (UppASD) the cooled state orders at 401 K, against 712 K in mean field. Since that state isn't the collinear order that was calculated, only the mean-field figure, which is nearly the same for both, is given as a value. In one direction its order has next to no stiffness, since its layers or chains are hardly coupled or since couplings cancel, and a lone layer or chain of such spins never quite orders. So the Monte Carlo's figure is only an estimate: the temperature at which the order spreads across the finite sample that was simulated, or across one of its layers. Whether and where the real crystal orders would depend on its anisotropy and on quantum fluctuations, which are left out.", "The response is on a k-mesh of 480 points, with a smearing of 0.1 eV.", "A metal's distant couplings converge slowly. In our test on 142 metals of up to 16 atoms, by the force theorem, a k-mesh 1.5 times as fine, with the couplings faded out by 36 Å, changed the mean-field temperature by a median 1%. It changed those stiffnesses and magnon speeds that we would give as values by a median 3%, and one in ten by over 14%, and it reversed the order's stability against small turns in 9 of the metals.", "The remaining notes are on the crystal's structure and ground state.", "The magnetic order is undecided, since the lowest states are too close to rank with confidence."]}, "run_times": {"this_property": ["r²SCAN single point (9 atoms, 80 k-points, spin-polarised, light settings): 14 s on 4 vCPUs (AMD EPYC).", "r²SCAN single point with exchange couplings (9 atoms, 480 k-points, spin-polarised): 17 min on 8 vCPUs (Intel Xeon).", "UppASD, classical Heisenberg Monte Carlo temperature scan with the model's ground state (3 spins and 1,196 couplings per cell, supercells of some thousands of spins): 4.9 min on 2 vCPUs (Intel Xeon).", "Together these used 2.4 vCPU-hours."]}}